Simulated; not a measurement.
{"formula": "Mo3Ge", "space_group": "Pm-3n", "property": "pair of antisites", "of": {"defect": "Ge and Mo on each other's sites", "charge": 0}, "method": {"name": "r²SCAN supercell, relaxed in a fixed cell", "program": "dft", "known_error": "It wasn't checked against measurement; in seven tests a larger cell changed it by up to 0.34 eV, and may change it by more where the two atoms aren't neighbours or leave their sites."}, "notes": ["Two nearby atoms of unlike elements, from among Ge and Mo, were exchanged in a supercell of 64 atoms that repeats every 9.9 Å, and all atoms were relaxed in the fixed cell."], "structure": {"cell": {"a": 4.934}, "sites": [["Mo", "6c", 0.25, 0, 0.5], ["Ge", "2a", 0, 0, 0]], "relaxed_in": "r²SCAN", "starting_structure": "a calculated one from the Materials Project"}, "values": {"energy_to_exchange_two_nearby_atoms_eV": 2.91}, "ground_state": {"method": "r²SCAN", "program": "dft", "energy_above_hull_meV_per_atom": 0, "magnetic_order": "none"}, "notes_on_the_results": {"notes": ["The pair is Ge–Mo (2.76 Å), whose exchange takes 2.91 eV.", "The mean distance to the atoms that were nearest to each site goes from 2.76 to 2.77 Å with Mo on Ge's site and from 2.66 to 2.67 Å with Ge on Mo's site.", "A learned potential (PET-OMat) gave DFT its first guess, and found no other low minimum by pushing the atoms around this pair, leaving aside any in which it goes back."]}, "run_times": {"this_property": ["The learned potential PET-OMat, relaxations of a supercell with an antisite pair (64 atoms, 1 defect position): 18 s on 16 vCPUs (AMD EPYC).", "r²SCAN relaxation in a fixed cell, 2 runs (64 atoms, 3×3×3 k-mesh): 5.0 min (4 steps) and 10 min (7 steps) on 16 vCPUs (AMD EPYC).", "r²SCAN single point, 2 runs (64 atoms, 3×3×3 k-mesh, spin-polarised): 3.8 to 7.8 min each on 16 vCPUs (AMD EPYC).", "r²SCAN single point, 2 runs (8 atoms): 5 s (6×6×6 k-mesh) and 13 s (2,048 k-points) on 4 vCPUs (AMD EPYC).", "r²SCAN single point (64 atoms, 256 k-points): 16 min on 32 vCPUs (Intel Xeon).", "Together these used 16 vCPU-hours.", "Its runs, timed or not, include those on the perfect crystal."]}}